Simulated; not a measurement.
{"film": "amorphous In–Ga oxide (In:Ga = 3:1)", "defect": "one added H", "method": "Plane-wave PAW DFT in VASP 6.6.1, with the potentials In_d, Ga_d_GW, Zn, O and H, at 450 eV, in a periodic amorphous cell of about 72 metal atoms, made self-consistent at the one k-point (¼, ¼, ¼). Each run begins with a rough one in PBEsol, which in a charged cell gives a BRMIX warning, as it starts from neutral atoms. Every run is a single point at a structure that r²SCAN relaxed in our DFT code, in a cell that a learned potential had quenched. A defect's structure is a minimum from a search about one site. It needn't be the lowest there, nor its charge the stable one. The cell has one defect for about 100 O, and a uniform background cancels any charge. Its O are matched to the perfect film's by the least movement, which also names any vacant site, and a distance from the defect is from the nearest of that site and its H. r²SCAN and LAK are meta-GGAs, and HSE06 is a screened hybrid. A shift is a core electron's binding energy, as XPS sees it, less its element's mean in the perfect cell. An initial-state shift has no hole, and is that of the depth of r²SCAN's 1s level, for the metals too. A shift with the hole comes from the cost in total energy of taking an electron from one atom's O 1s, In 3d, Ga 2p or Zn 2p shell and out of the cell, while the valence electrons relax, without spin, and the atoms and the other core electrons are held. That cost less the 1s level's depth is set against its mean over eight O, or two atoms of that metal, drawn at random from the perfect cell, and the difference is added to the initial-state shift. A defect's cell is aligned with the perfect one on the levels of the half of the atoms that lie furthest from the defect. The atoms described are any hydroxyl's O, the nearest metal to any H on metal and, where electrons are trapped, the nearby metal or pair of metals whose spheres gain most s electrons in r²SCAN. Beside an H, those must also match the metals that hold the electrons in our DFT code. If that leaves no O or no metal, the most changed one is added, which is that within 4 Å whose 1s level the defect moves most, up or down. In, Ga and Zn count as bonded to O within 2.65, 2.35 and 2.5 Å, and to H within 2.45, 2.2 and 2.25, and H to O within 1.3.", "film's_making": "The film is modelled by 8 cubic, periodic and stoichiometric cells of 180 atoms, with no surface and no hydrogen of their own. A learned potential cooled each from a melt, at 10 K/ps from 1,900 to 700 K, at no pressure. r²SCAN relaxed the cells to zero pressure, though a cube keeps a shear stress of about 1 GPa, and aged them: it put a vacancy (neutral, and +2) or a proton at each O, or a hydride beside each metal atom, relaxed, undid that and relaxed again, and kept any form that was over 0.04 eV lower with no O–O or metal–metal bond. A wider search can still find lower ones. A sputtered or ALD film isn't made so, and its structure may differ.", "known_errors": "An initial-state shift can have the wrong sign beside a defect: in our first 450 or so defects, r²SCAN's hole added 0.4 to 1.0 eV at a hydroxyl, and took 0.3 to 1.0 eV from a metal with trapped electrons, 0.2 ± 0.1 from a hydride's metal and 0.1 ± 0.2 from an O beside a vacancy. Beside a charged defect that was alone, with no free carriers, the shifts would be roughly 0.2 eV higher for each positive charge and lower for each negative one, which can be 100% of them, and that isn't added. The few drawn atoms leave the zero of the shifts with a hole unsure by about 0.04 eV, or 8% of a shift of 0.5 eV. In five defects' cells, a cutoff of 600 eV or four k-points moved r²SCAN's shifts by at most 0.01 eV, or 2% of their mean size. Between gases, such shifts were within about 5% of those of PySCF with all electrons, though each metal had only two or three gases. No larger cell was tried, and no second code has repeated a film.", "lab_check": "Against hydroxyls' measured O 1s shifts in eight crystalline hydroxides and oxyhydroxides, r²SCAN's were 14% (0.16 eV) off on average, mostly too small, which passes our bar of 25%. LAK's and HSE06's were 12% off. In amorphous InGaZnO₄, ZnGa₂O₄ and ZnAl₂O₄, seven separations of O 1s from a metal's line, less the same in that metal's own oxide, were 92% (0.23 eV) off in r²SCAN, which misses that bar, though the sources themselves scatter by 0.1 to 0.3 eV. The shifts of metal–metal bonds in GaSe and InSe had the right sign and were 33% too small, but are too few for a test. No shift at a vacancy or a hydride was checked.", "series": "XPS shifts: added H atoms in amorphous In–Ga oxide (In:Ga = 3:1)", "cell": {"name": "cell 8, site 134", "atoms_with_no_defect": "In54 Ga18 O108", "side_Å": 13.25, "film's_density_g/cm³": 6.51}, "charge": "+1", "hydrogen_is": "a hydroxyl", "atoms_within_4_Å_of_the_defect_or_described_below,_by_their_numbers_in_this_cell,_xyz_in_Å": "H 180: 0.00 0.00 0.00; O 75: 0.69 0.68 -0.07; O 149: 0.34 -1.72 1.05; O 153: -0.44 -1.39 -1.87; In 7: 2.15 -0.69 0.87; In 40: -0.21 2.44 0.86; Ga 69: -2.12 -0.68 -1.67; In 1: 1.33 -0.35 -2.48; O 134: -2.71 -0.94 0.03; O 171: 2.20 -1.71 -1.10; In 52: -1.23 -1.51 2.34; O 119: -2.25 2.02 0.46; In 38: 0.23 -3.04 -0.51; O 155: -0.99 0.41 2.99; O 150: 0.04 3.22 -1.15; O 72: -2.48 0.88 -2.52; O 73: 1.00 2.37 2.59; O 88: 3.52 1.02 0.65; O 90: 0.42 1.27 -3.50; In 12: -1.12 2.46 -2.63; O 117: 2.22 -0.36 3.11; O 129: 2.98 1.00 -2.35", "about_this_form": ["The film doesn't go back once this defect is undone, so its changes include a lasting rearrangement."], "atoms": [{"line": "O 1s of atom 75", "is": "a hydroxyl's O", "neighbours_(and_how_many_O_each_metal_has)": "In at 2.19 Å (5 O), In at 2.21 Å (6 O); H at 0.972 Å", "from_the_defect_Å": 0.97, "in_the_perfect_film": "In at 2.04 Å (5 O), In at 2.12 Å (6 O), In at 2.21 Å (6 O)", "moved_from_there_Å": 0.38, "initial-state_shift_in_r²SCAN_eV": 0.63, "of_which_the_change_from_the_perfect_film_eV": 1.18, "shift_with_the_hole_eV": {"r²SCAN": 1.32, "LAK": 1.48, "HSE06": 1.31}}, {"line": "In 3d of atom 1", "is": "the most changed metal within 4 Å", "neighbours": "O at 2.12, 2.12, 2.14, 2.14 and 2.18 Å; nearest metal Ga at 3.27 Å", "from_the_defect_Å": 2.84, "in_the_perfect_film": "O at 2.12, 2.14, 2.16, 2.18, 2.21 and 2.26 Å; nearest metal In at 3.23 Å", "moved_from_there_Å": 0.25, "initial-state_shift_in_r²SCAN_eV": -0.02, "of_which_the_change_from_the_perfect_film_eV": 0.39, "shift_with_the_hole_eV": {"r²SCAN": 0.01, "LAK": 0.03, "HSE06": 0.01}}], "other_atoms_within_4_Å": {"columns": "the atom (and its neighbours), its distance from the defect in Å, its initial-state shift in r²SCAN, and the change in that from the perfect film, in eV", "rows": ["O 149 (In3) 2.05 -0.09 0.08", "O 153 (In3Ga) 2.37 0.00 0.09", "In 7 (6 O) 2.42 0.32 0.20", "In 40 (5 O) 2.59 0.10 -0.03", "Ga 69 (4 O) 2.78 0.01 0.10", "O 134 (In2Ga) 2.87 0.25 0.05", "O 171 (In4) 2.99 -0.01 0.28", "In 52 (4 O) 3.04 0.33 0.08", "O 119 (In3, was In2Ga) 3.06 -0.44 -0.49", "In 38 (6 O) 3.10 0.08 0.07", "O 155 (In2Ga) 3.18 0.56 0.16", "O 150 (In3, was In4) 3.42 -0.53 -0.82", "O 72 (In2Ga) 3.64 -0.11 -0.05", "O 73 (In4) 3.65 0.19 0.06", "O 88 (In4) 3.72 0.57 0.11", "O 90 (In4) 3.75 0.10 -0.06", "In 12 (5 O) 3.77 -0.24 -0.20", "O 117 (In3Ga) 3.83 0.59 0.03", "O 129 (In3Ga) 3.93 0.48 0.12"]}, "initial-state_shifts_in_r²SCAN_of_the_cell's_107_O_other_than_a_hydroxyl's": {"mean_change_from_the_perfect_film_of_the_13_within_4_Å_eV": -0.03, "greatest_eV": {"here": 0.76, "at_the_same_sites_in_the_perfect_film": 0.66}, "number_over_+0.8_eV": {"here": 0, "at_the_same_sites_in_the_perfect_film": 0}}, "rough_addition_to_the_shifts_beside_the_defect_if_it_were_alone,_with_no_background_or_free_carriers,_as_a_point_charge_in_the_film's_calculated_static_permittivity_eV": 0.17, "mean_seconds_for_one_hole_on_16_vCPUs,_with_the_last_two_starting_from_r²SCAN's_orbitals": {"the start in PBEsol": 244, "r²SCAN": 342, "LAK": 543, "HSE06": 2337}, "run_times": ["r²SCAN ground state, with core levels and field gradients, in VASP, 2 runs (180 to 181 atoms): 496 to 854 s each on 16 vCPUs (AMD EPYC).", "single points with a core hole in r²SCAN, then LAK, then HSE06, in VASP, 2 runs (181 atoms): 2,772 to 4,164 s each on 16 vCPUs (AMD EPYC, Intel Xeon).", "LAK ground state, with core levels and field gradients, in VASP (181 atoms): 1,112 s on 16 vCPUs (AMD EPYC).", "HSE06 ground state, with core levels and field gradients, in VASP (181 atoms): 2,656 s on 16 vCPUs (Intel Xeon)."]}